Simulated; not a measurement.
{"material": "amorphous Sb₁₃As₆Ge₆Se₇₅", "family": "infrared chalcogenide glasses", "design": {"base": "Se", "second": "Ge", "second_percent": 6, "third": "Sb", "third_percent": 13, "fourth": "As", "fourth_percent": 6}, "nominal_atomic_percent": {"As": 6.0, "Ge": 6.0, "Sb": 13.0, "Se": 75.0}, "method": "A learned potential (a NEP) cooled 6 melts of about 100 atoms (starting temperature 1200 K) at 0.7 K/ps, under 0.3 GPa, and another, PET-MAD, annealed them. r²SCAN+rVV10 then relaxed each glass's atoms and volume at 0 K. The melts were cooled under a load, which was chosen to bring six trial glasses near their measured densities. So fast a quench leaves more disorder than a real glass has, and the composition may really crystallise or unmix. VASP then calculated the cells in r²SCAN+rVV10 at one k-point, without spin. A cell counts as relaxed if no force is over 0.15 eV/Å. A learned potential proposes how the ions follow a strain or a field, and directions in which it slides are pinned. That can leave one cell's modulus a fifth too high. The moduli are Voigt's averages, an upper bound. Neighbours are counted within 0.4 Å of the sum of their covalent radii but not across four-membered rings, and their means are over the atoms. The mean bond length averages each kind of bond's median. The formation energy is from the elements' crystals and molecules, whose runs had their own cutoff and k-meshes, with no correction. The electrons' responses are plain r²SCAN's. The spectrum is of independent electrons on a finer mesh, with the empty bands raised by HSE06's shift. Tauc's line is fitted where α is 100,000 to 400,000 per cm. The index is at 1550 nm, from that spectrum alone. The index leaves out the defects' absorption, below the Tauc gap or under 0.25 eV in r²SCAN. A nearly gapless cell's index can be a fifth from the others'.", "check_against_measurements": {"summary": "Against measurements on chalcogenide films and glasses, this method's mean error, and its root-mean-square error in a change, were: density 3% low and 4% (32 cases, and 1 with no value); Young's modulus 14% low and 20% (32 cases); index 7% high and 11% (18 cases); dielectric constant κ 4% high and 24% (8 cases, and 2 with no value); Tauc gap 22% low and 29% (27 cases). Over amorphous materials of all sorts, they were 1% high and 2% for 50 bond lengths, and 1% high and 13% for 53 coordination numbers. Between like materials the Tauc gap did no better than predicting no change. There were too few cases to judge dielectric constant κ. No formation energy or thermal conductivity was compared.", "properties": {"density": {"bar": "met", "least_change_taken_as_resolved": "10%"}, "Young's modulus": {"bar": "missed, with an error in a change of 20%, against a bar of 13% and 44% for predicting no change", "least_change_taken_as_resolved": "22%"}, "refractive index": {"bar": "missed, with an error in a change of 11%, against a bar of 3.5% and 22% for predicting no change", "least_change_taken_as_resolved": "13%"}, "mean bond length": {"bar": "missed, with an error in a change of 2.7% among films, against a bar of 2% and 22% for predicting no change", "least_change_taken_as_resolved": "4%"}, "mean coordination number": {"bar": "missed, with an error in a change of 13% (15% among films), against a bar of 10% and 69% for predicting no change", "least_change_taken_as_resolved": "17%"}}, "failed": {"Tauc gap, between like materials": "an error in a change of 29%, against a bar of 9% and 24% for predicting no change"}}, "remarks": ["Tauc's line is fitted to the cells' mean r²SCAN spectrum of independent electrons, raised by that much, where α is 100,000 to 400,000 cm⁻¹."], "density_g_per_cm3": {"mean": 4.592, "standard_error": 0.03, "cells": 6}, "youngs_modulus_gpa": {"mean": 15.218, "standard_error": 0.933, "cells": 6}, "refractive_index": {"mean": 2.897, "standard_error": 0.027, "cells": 4}, "static_dielectric_constant": {"mean": 12.937, "standard_error": 1.125, "cells": 3}, "tauc_gap_ev": {"mean": 1.382, "standard_error": 0.033, "cells": 4}, "mean_coordination": {"mean": 2.35, "standard_error": 0.005, "cells": 6}, "mean_bond_length_angstrom": {"mean": 2.473, "standard_error": 0.004, "cells": 6}, "formation_energy_ev_per_atom": {"mean": -0.061, "standard_error": 0.002, "cells": 6}, "reuss_lower_bound_on_youngs_modulus_gpa": 13.22, "neighbours": {"As": {"Se": {"number": 3.0, "median_distance_angstrom": 2.43}}, "Ge": {"Se": {"number": 4.0, "median_distance_angstrom": 2.382}}, "Sb": {"Se": {"number": 3.205, "median_distance_angstrom": 2.637}}, "Se": {"As": {"number": 0.24, "median_distance_angstrom": 2.43}, "Ge": {"number": 0.32, "median_distance_angstrom": 2.382}, "Sb": {"number": 0.556, "median_distance_angstrom": 2.637}, "Se": {"number": 0.902, "median_distance_angstrom": 2.36}}}, "spectrum": {"note": "Near and below the gap it includes the defect states that so fast a quench leaves.", "photon_energy_ev": [0.4, 0.9, 1.4, 1.9, 2.4, 2.9, 3.4, 3.9, 4.4], "epsilon_2": [0.0, 1.515, 1.296, 2.188, 5.008, 7.497, 9.173, 9.604, 9.343]}, "notes_on_the_results": {"remarks": ["Cell 3 gave no response to a field. Its gap in r²SCAN is under 0.25 eV, which is too narrow for a finite field.", "HSE06's highest filled and lowest empty levels at Γ, which may be a defect's, lie 0.90, 1.59, 0.24, 0.71 eV apart in the cells. It puts the six levels on each side of the gap 0.47 eV further apart, on average, than r²SCAN does.", "The cells' own indices are 2.850, 2.895, 2.972, 2.870, and those cells' mean density is 4.578 g/cm³."]}, "run_times": ["melt and quench on a learned NEP in LAMMPS, and an anneal on PET-MAD-S 1.6, 6 runs (97 to 103 atoms): 964 to 1,036 s each on 4 vCPUs (AMD EPYC, Intel Xeon).", "r²SCAN+rVV10 relaxation in VASP, 6 runs (97 to 103 atoms): 667 to 2,667 s each on 16 vCPUs (AMD EPYC, Intel Xeon).", "r²SCAN response to a field in VASP, 3 runs (97 to 103 atoms): 2,501 to 3,424 s each on 16 vCPUs (AMD EPYC).", "r²SCAN+rVV10 force constants in VASP, 3 runs (97 to 103 atoms): 457 to 813 s each on 16 vCPUs (AMD EPYC, Intel Xeon).", "r²SCAN+rVV10 elastic constants in VASP, 6 runs (97 to 103 atoms): 778 to 1,547 s each on 16 vCPUs (AMD EPYC, Intel Xeon).", "HSE06 levels in VASP, 4 runs (97 to 103 atoms): 211 to 312 s each on 16 vCPUs (AMD EPYC, Intel Xeon).", "r²SCAN optical spectrum in VASP, 4 runs (97 to 103 atoms): 482 to 912 s each on 16 vCPUs (AMD EPYC).", "r²SCAN response to a field in VASP, with no result: 116 s on 16 vCPUs (AMD EPYC)."]}